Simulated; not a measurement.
{"material": "amorphous SiO₂/largely crystalline HfO₂ with an oxide layer of 75% Sn and 25% Y", "family": "dipole layers between amorphous silica and largely crystalline hafnia", "design": {"dopant": "Sn", "codopant": "Y", "share": 25}, "added_cations_1e14_per_cm2": {"Sn": 5.44, "Y": 1.81}, "method": "Learned potentials made this structure. NEP89 quenched the two films, and PET-MAD relaxed them, and then, with every mass set to 25 u, melted the middle of the stack at 5000 K, held it at 3200 K for 4.5 ps, cooled it to 1400 K in 9 ps and then to 100 K, and relaxed it. r²SCAN at 500 eV (PAW, Γ point, dipole correction) then relaxed it for up to 12 steps, towards 0.12 eV/Å. Atoms tagged 0 stayed where the potentials put them, and those tagged 2 moved as one body. The undoped stacks' and crystalline oxides' values were calculated beforehand in the DFT code, with the same PAW files. A threshold shift is the vacuum step of a blank, which is the same stack with a layer of HfO₂, less this stack's.", "check_against_measurements": "This method missed its check: for six elements, differences between mean shifts were 0.32 V off, where 0.25 was allowed and predicting no change gives 0.44. That supports a large change's direction, and not its size. The other quantities are unchecked. No measured shift was compared for Sn. Measured with Y alone, in other stacks: −0.14 V for 0.1 nm of its oxide, and −0.22 V for 0.7 nm (Zheng et al., IEEE Transactions on Electron Devices, 2022).", "limits": "There is no silicon channel, gate metal or fixed charge, and the layer was put at the interface by hand. The potentials have no explicit long-range electrostatics. PET-MAD's energies favour large dipoles more than r²SCAN's do, so it probably exaggerates differences between layers. The slab's free faces can set its gap. The melt's height is fixed by an assumed volume for each oxide, which the added thickness mostly repeats.", "note": "This is one small glass. Its step scatters from glass to glass by 0.6 to 1.2 V, depending on the layer, so only the mean of many is a prediction. A state's shares are as the DFT code divides it among the atoms, and another division would give other shares.", "zero_of_the_shifts": "The blank only adds HfO₂ to HfO₂, which should shift nothing, yet its vacuum step lies 0.26 ± 0.05 V from that of the stack with no layer, for an unknown cause. So the zero of these shifts is unsure by about that much, and those from the blank were mostly more negative than the measured ones. This layer's mean shift is negative from the blank and positive from the stack with no layer, so the calculation doesn't show which way it moves a threshold.", "threshold_shift_of_all_cells_V": {"mean": -0.056, "standard_error": 0.067, "cells": 123, "mean_from_the_stack_with_no_layer": 0.187}, "r2SCAN": {"vacuum_step_hafnia_less_silica_eV": -1.122, "slab_gap_eV": 3.054, "highest_filled_state_shares": {"O": 0.95, "Si": 0.0, "Hf": 0.04, "Sn": 0.01, "Y": 0.0}, "lowest_empty_state_shares": {"O": 0.59, "Si": 0.02, "Hf": 0.02, "Sn": 0.35, "Y": 0.01}, "threshold_shift_V": 0.146, "largest_force_left_eV_per_angstrom": 0.578, "dopants": {"Sn": {"effective_coordination_number": 5.01, "oxygen_bond_angstrom": 2.025, "share_of_its_oxygens_on_Si": 0.24, "share_of_its_oxygens_on_Hf": 0.64}, "Y": {"effective_coordination_number": 5.79, "oxygen_bond_angstrom": 2.297, "share_of_its_oxygens_on_Si": 0.33, "share_of_its_oxygens_on_Hf": 0.67}}, "Si_O_Si_bridges": 44, "oxygens_on_one_Si": 9, "O_O_bonds": 0}, "structure_from_the_learned_potentials": {"cell_angstrom": [10.5, 10.5, 30.0], "elements": "O O O O O O Si O Si Si Si O O O O O Si Si Si O O O O O O Si Si Si O O O Si O O O O Si O O O O Si O O O O Si Si O O Si Si O O Si O O O O O Si Si Si Si O O O Si O O O Si O O Hf O O Hf O Hf O O O Hf O Hf O O O O Hf O Hf Hf Hf Hf O O O O O O Hf O O O Hf O Hf O O O O Hf O O Hf Hf O O O Hf O O Hf O Hf O O O Hf Hf O O O Hf Hf O O O O Hf O O O Sn O O O O O Y O O Sn O O O Sn O Sn Sn O Y O O Sn", "tags": "10111001101101000101001001100010000101111001000010001111001111100101010121112212222122111221211121121122211112112222121221122112211122122111222111111111111111111111111", "positions_angstrom": [[7.698, 2.617, 10.042], [5.072, 6.774, 6.787], [5.71, 5.918, 10.168], [9.046, 2.812, 16.305], [1.932, 0.1, 12.48], [7.881, 7.636, 6.45], [1.552, 8.604, 6.793], [5.886, 8.433, 11.089], [4.163, 5.464, 10.143], [4.148, 9.952, 6.625], [8.403, 0.184, 11.955], [9.423, 6.228, 12.723], [2.979, 3.093, 6.695], [3.624, 1.956, 12.715], [3.766, 5.393, 8.517], [9.77, 1.144, 8.882], [4.413, 2.364, 6.926], [5.935, 9.024, 12.606], [8.202, 1.289, 9.286], [4.014, 4.068, 10.998], [1.189, 4.68, 8.276], [5.832, 3.13, 6.618], [2.669, 6.652, 18.411], [2.469, 7.542, 7.657], [9.342, 5.638, 5.729], [1.849, 6.732, 11.562], [3.499, 0.439, 12.182], [9.357, 4.074, 6.176], [6.7, 7.83, 8.642], [0.802, 9.751, 7.656], [1.076, 6.621, 10.148], [0.252, 5.694, 9.138], [4.373, 0.968, 6.078], [9.897, 6.681, 8.137], [2.63, 5.498, 6.194], [8.006, 6.896, 10.722], [3.447, 0.871, 9.079], [8.477, 1.778, 12.35], [0.728, 9.837, 10.217], [5.996, 2.718, 12.12], [7.914, 4.402, 11.872], [7.42, 2.819, 6.898], [1.883, 1.278, 8.896], [4.434, 4.118, 13.759], [0.444, 3.66, 6.088], [4.423, 2.023, 8.514], [1.805, 4.212, 6.82], [0.62, 0.262, 8.896], [7.177, 10.064, 12.761], [3.784, 10.035, 8.218], [9.432, 7.019, 6.597], [6.34, 7.835, 7.064], [4.535, 9.859, 12.837], [9.748, 4.962, 10.198], [6.55, 7.3, 10.153], [3.384, 6.592, 11.036], [8.34, 2.939, 5.49], [7.462, 1.465, 7.831], [1.193, 7.886, 16.31], [3.788, 0.49, 10.597], [4.488, 3.28, 12.367], [8.792, 5.631, 11.335], [1.603, 6.506, 17.097], [3.541, 6.37, 7.242], [8.438, 3.956, 7.574], [8.007, 0.069, 10.354], [2.795, 9.296, 5.92], [7.508, 2.888, 11.62], [5.598, 9.187, 6.5], [9.816, 9.979, 12.352], [0.24, 7.899, 6.053], [0.818, 9.629, 11.81], [7.791, 3.131, 22.492], [4.019, 1.532, 20.858], [2.181, 9.894, 20.307], [7.94, 6.629, 18.885], [7.79, 10.132, 22.492], [3.952, 1.378, 22.989], [8.892, 5.079, 20.79], [1.286, 6.627, 24.084], [7.834, 1.38, 24.449], [10.318, 6.629, 22.69], [10.318, 3.128, 22.692], [5.274, 10.406, 18.736], [2.581, 4.877, 24.46], [1.287, 3.127, 24.085], [9.192, 1.362, 20.955], [7.258, 5.086, 14.326], [5.169, 8.529, 17.591], [7.834, 4.879, 24.447], [6.541, 3.126, 24.079], [1.392, 1.41, 20.312], [9.204, 4.878, 22.977], [2.993, 6.643, 20.39], [5.813, 4.194, 15.176], [8.25, 10.18, 20.166], [0.14, 1.377, 24.505], [1.281, 8.04, 20.358], [6.769, 10.422, 17.276], [5.394, 1.376, 24.51], [7.659, 3.6, 18.296], [6.393, 2.414, 15.535], [1.287, 10.126, 24.085], [0.14, 4.878, 24.506], [2.54, 6.631, 22.503], [3.722, 8.449, 20.923], [8.203, 2.994, 20.185], [6.417, 4.209, 20.486], [1.822, 3.493, 20.521], [10.317, 10.127, 22.694], [6.592, 9.159, 19.708], [3.053, 6.124, 16.153], [5.065, 10.127, 22.697], [6.541, 6.626, 24.078], [2.581, 1.38, 24.461], [5.394, 8.376, 24.51], [7.244, 8.311, 17.663], [9.204, 1.378, 22.977], [1.182, 5.412, 20.522], [2.539, 3.132, 22.502], [7.792, 6.631, 22.492], [6.871, 6.126, 20.458], [3.668, 4.689, 20.912], [2.582, 8.38, 24.459], [3.953, 8.377, 22.987], [9.1, 8.388, 20.913], [10.18, 6.803, 20.115], [5.394, 4.877, 24.51], [7.833, 8.379, 24.446], [10.14, 0.021, 15.544], [4.924, 2.902, 19.839], [7.73, 6.927, 14.743], [0.14, 8.376, 24.507], [5.065, 3.127, 22.697], [0.798, 10.094, 18.482], [6.541, 10.126, 24.079], [9.205, 8.377, 22.977], [5.113, 6.431, 19.461], [4.934, 4.588, 16.963], [6.701, 1.462, 20.057], [5.065, 6.626, 22.695], [3.952, 4.877, 22.989], [2.539, 10.133, 22.503], [5.205, 1.91, 18.085], [2.988, 3.372, 18.911], [10.495, 1.906, 15.362], [1.327, 2.063, 16.867], [1.374, 8.156, 12.169], [1.634, 5.611, 12.723], [10.389, 3.393, 19.259], [8.582, 8.284, 16.084], [9.375, 4.818, 17.431], [0.088, 6.644, 18.184], [8.936, 9.127, 18.487], [0.326, 1.527, 18.587], [6.555, 6.692, 16.39], [1.062, 4.932, 16.763], [3.374, 10.147, 18.845], [7.311, 1.887, 17.211], [6.331, 7.865, 13.654], [4.604, 6.6, 17.412], [0.151, 5.188, 13.943], [8.813, 1.218, 18.569], [2.86, 3.74, 16.796], [9.529, 5.862, 15.39], [0.635, 3.266, 14.101], [10.296, 9.098, 16.97]]}, "structure_after_r2SCAN": {"cell_angstrom": [10.5, 10.5, 30.0], "elements": "O O O O O O Si O Si Si Si O O O O O Si Si Si O O O O O O Si Si Si O O O Si O O O O Si O O O O Si O O O O Si Si O O Si Si O O Si O O O O O Si Si Si Si O O O Si O O O Si O O Hf O O Hf O Hf O O O Hf O Hf O O O O Hf O Hf Hf Hf Hf O O O O O O Hf O O O Hf O Hf O O O O Hf O O Hf Hf O O O Hf O O Hf O Hf O O O Hf Hf O O O Hf Hf O O O O Hf O O O Sn O O O O O Y O O Sn O O O Sn O Sn Sn O Y O O Sn", "tags": "10111001101101000101001001100010000101111001000010001111001111100101010121112212222122111221211121121122211112112222121221122112211122122111222111111111111111111111111", "positions_angstrom": [[7.626, 2.582, 10.061], [5.072, 6.774, 6.787], [5.74, 5.888, 10.145], [9.415, 2.922, 15.964], [1.824, 0.199, 12.444], [7.881, 7.636, 6.45], [1.552, 8.604, 6.793], [5.846, 8.439, 11.042], [4.18, 5.495, 10.127], [4.148, 9.952, 6.625], [8.348, 0.163, 11.916], [9.548, 6.332, 12.634], [2.979, 3.093, 6.695], [3.616, 1.956, 12.651], [3.766, 5.393, 8.517], [9.77, 1.144, 8.882], [4.413, 2.364, 6.926], [5.832, 9.078, 12.544], [8.202, 1.289, 9.286], [3.988, 4.132, 11.037], [1.189, 4.68, 8.276], [5.832, 3.13, 6.618], [2.963, 6.9, 17.867], [2.469, 7.542, 7.657], [9.342, 5.638, 5.729], [1.918, 6.82, 11.494], [3.412, 0.442, 12.151], [9.357, 4.074, 6.176], [6.7, 7.83, 8.642], [0.802, 9.751, 7.656], [1.087, 6.639, 10.123], [0.252, 5.694, 9.138], [4.373, 0.968, 6.078], [9.897, 6.681, 8.137], [2.63, 5.498, 6.194], [7.984, 6.876, 10.758], [3.447, 0.871, 9.079], [8.487, 1.743, 12.327], [0.696, 9.841, 10.208], [6.019, 2.904, 12.213], [8.134, 4.328, 11.887], [7.42, 2.819, 6.898], [1.883, 1.278, 8.896], [4.3, 4.008, 13.856], [0.444, 3.66, 6.088], [4.423, 2.023, 8.514], [1.805, 4.212, 6.82], [0.62, 0.262, 8.896], [7.036, 10.168, 12.667], [3.784, 10.035, 8.218], [9.432, 7.019, 6.597], [6.34, 7.835, 7.064], [4.406, 9.842, 12.805], [9.758, 4.962, 10.163], [6.547, 7.292, 10.152], [3.438, 6.701, 10.926], [8.34, 2.939, 5.49], [7.462, 1.465, 7.831], [1.43, 8.086, 15.727], [3.763, 0.466, 10.584], [4.444, 3.304, 12.376], [8.853, 5.639, 11.329], [1.904, 6.748, 16.53], [3.541, 6.37, 7.242], [8.438, 3.956, 7.574], [8.007, 0.042, 10.31], [2.795, 9.296, 5.92], [7.538, 2.894, 11.644], [5.598, 9.187, 6.5], [9.724, 9.884, 12.311], [0.24, 7.899, 6.053], [0.756, 9.65, 11.798], [8.114, 3.372, 21.96], [4.3, 1.866, 20.307], [2.472, 10.123, 19.776], [8.342, 6.817, 18.445], [8.113, 10.373, 21.961], [4.275, 1.618, 22.458], [9.218, 5.283, 20.271], [1.61, 6.867, 23.553], [8.157, 1.62, 23.918], [10.642, 6.869, 22.159], [10.641, 3.369, 22.161], [5.553, 10.556, 18.183], [2.904, 5.118, 23.929], [1.61, 3.367, 23.553], [9.514, 1.579, 20.444], [7.029, 5.4, 13.788], [5.459, 8.743, 17.081], [8.157, 5.12, 23.916], [6.864, 3.367, 23.547], [1.7, 1.618, 19.754], [9.527, 5.118, 22.445], [3.295, 6.867, 19.854], [6.053, 4.175, 14.841], [8.586, 10.381, 19.673], [0.464, 1.618, 23.973], [1.578, 8.27, 19.794], [7.127, 10.554, 16.787], [5.718, 1.617, 23.978], [7.885, 3.756, 17.84], [6.89, 2.476, 15.035], [1.61, 10.367, 23.553], [0.463, 5.119, 23.975], [2.864, 6.871, 21.971], [4.025, 8.687, 20.378], [8.47, 3.195, 19.74], [6.71, 4.462, 20.008], [2.18, 3.695, 19.953], [10.64, 10.368, 22.162], [6.914, 9.386, 19.21], [3.384, 6.342, 15.655], [5.388, 10.368, 22.166], [6.864, 6.867, 23.546], [2.905, 1.621, 23.93], [5.717, 8.617, 23.978], [7.561, 8.496, 17.218], [9.527, 1.618, 22.446], [1.509, 5.629, 19.98], [2.862, 3.372, 21.97], [8.115, 6.872, 21.96], [7.188, 6.35, 19.98], [3.993, 4.918, 20.349], [2.905, 8.62, 23.927], [4.277, 8.618, 22.456], [9.423, 8.612, 20.407], [10.496, 7.023, 19.572], [5.717, 5.118, 23.978], [8.156, 8.619, 23.915], [10.4, 0.165, 15.0], [5.249, 3.156, 19.233], [7.877, 7.058, 14.364], [0.463, 8.617, 23.975], [5.388, 3.368, 22.166], [1.108, 10.321, 17.893], [6.864, 10.367, 23.548], [9.528, 8.618, 22.445], [5.459, 6.68, 18.943], [5.212, 4.731, 16.567], [6.998, 1.745, 19.586], [5.389, 6.867, 22.164], [4.275, 5.117, 22.457], [2.862, 10.374, 21.971], [5.55, 2.038, 17.538], [3.272, 3.596, 18.292], [10.727, 2.035, 14.824], [1.623, 2.28, 16.274], [1.42, 8.223, 12.12], [1.807, 5.732, 12.68], [10.735, 3.603, 18.71], [8.849, 8.454, 15.601], [9.603, 4.963, 17.112], [0.476, 6.734, 17.645], [9.293, 9.255, 18.018], [0.645, 1.752, 18.018], [6.874, 6.83, 16.121], [1.293, 5.239, 15.858], [3.648, 10.4, 18.318], [7.667, 2.0, 16.774], [6.262, 7.983, 13.61], [4.925, 6.791, 16.923], [0.346, 5.316, 13.901], [9.146, 1.351, 18.097], [3.122, 3.964, 16.122], [9.392, 5.791, 15.133], [0.641, 3.398, 13.523], [10.563, 9.302, 16.447]]}, "run_times": ["melt and quench of 2 cells with the learned potential PET-MAD, 64 runs (167 atoms): 2,192 to 5,399 s each on 4 vCPUs (AMD EPYC, Intel Xeon).", "r²SCAN relaxation, 127 runs (167 atoms): 117 to 1,279 s each on 16 vCPUs (AMD EPYC, Intel Xeon).", "HSE06 single point, 4 runs (167 atoms): 496 to 995 s each on 16 vCPUs (AMD EPYC, Intel Xeon)."]}